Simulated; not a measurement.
{"formula": "V4CoRh4", "space_group": "I4/mmm", "property": "magnetic ordering temperature, exchange couplings and magnons", "method": {"name": "r²SCAN linear response, with a classical Monte Carlo", "program": "The DFT code and UppASD 6.0.2"}, "notes": ["The spins are turned slightly, with all the electrons free to relax, and the energy is mapped on E = −Σ J e·e over pairs of unit vectors, so a positive J favours parallel spins.", "The Curie–Weiss temperature is much rougher than an ordering temperature, and can have the wrong sign where couplings compete.", "A coupling's neighbours are the number of such pairs that an atom of its first site has, on average.", "The remaining notes are on the crystal's structure and ground state.", "r²SCAN puts the magnetic metals Cr, Fe and Co too low in energy beside many of their compounds, so one that has been made can seem unstable, most of all where that element is among its competing phases.", "r²SCAN can give a metal moments that are too large, or that the real one lacks, and can choose the wrong order."], "caution": "Some of these results are doubtful; see the notes after them.", "values": {"curie_temperature_K": 114, "mean_field_temperature_K": 206, "curie_weiss_temperature_K": -73, "model_keeps_the_order": true, "magnon_bandwidth_meV": 233, "mean_spins_with_what_they_induce_μB": {"V": 0.58, "Co": 1.06}, "chief_couplings": [{"pair": "V–Co", "distance_Å": 2.58, "neighbours": 1, "spins": "opposed", "J_meV": -4.0}, {"pair": "V–Co", "distance_Å": 4.49, "neighbours": 2, "spins": "opposed", "J_meV": -2.9}, {"pair": "V–Co", "distance_Å": 4.65, "neighbours": 4, "spins": "opposed", "J_meV": -2.3}, {"pair": "V–V", "distance_Å": 2.74, "neighbours": 4, "spins": "parallel", "J_meV": -0.01}, {"pair": "V–V", "distance_Å": 2.88, "neighbours": 1, "spins": "parallel", "J_meV": -2.5}, {"pair": "V–V", "distance_Å": 3.65, "neighbours": 2, "spins": "parallel", "J_meV": -0.8}, {"pair": "V–V", "distance_Å": 3.68, "neighbours": 2, "spins": "parallel", "J_meV": -0.1}, {"pair": "V–V", "distance_Å": 4.57, "neighbours": 4, "spins": "parallel", "J_meV": -1.2}, {"pair": "V–V", "distance_Å": 5.18, "neighbours": 4, "spins": "parallel", "J_meV": 3.7}, {"pair": "Co–Co", "distance_Å": 3.68, "neighbours": 2, "spins": "parallel", "J_meV": 17.8}, {"pair": "Co–Co", "distance_Å": 7.36, "neighbours": 2, "spins": "parallel", "J_meV": 3.7}]}, "structure": {"cell": {"a": 8.038, "c": 3.68}, "sites": [["V", "8i", 0.321, 0, 0], ["Co", "2a", 0, 0, 0], ["Rh", "8h", 0.3359, 0.3359, 0]], "relaxed_in": "r²SCAN", "starting_structure": "a calculated one from the Alexandria database"}, "ground_state": {"method": "r²SCAN", "program": "dft", "energy_above_hull_meV_per_atom": 104, "magnetic_order": "ferrimagnetic", "kind_of_order_is_decided_in_this_method": false}, "notes_on_the_results": {"notes": ["In this calculation it is a metal.", "All of one atom's couplings add up to: V +23.1, Co +93.8 meV. In such a sum each counts as positive where it favours this order. The model fades them out between 12 and 24 Å, and each sum is of the faded ones, though the chief couplings are given whole. In the model, parallel spins lie 27 meV per spin above this order, with the structure held.", "In the model this order is stable against every small turn, so no spiral, canting or other order lies lower.", "Moments this small change their size as they turn, which the model leaves out, so the temperatures may be wrong by a factor of two or more. Couplings that oppose this order cancel 51% of those that favour it. The Monte Carlo's figure is sensitive to errors in that share. In a ferrimagnet the Curie–Weiss temperature describes only the susceptibility far above the transition, and says little about the transition itself.", "The magnons are from linear spin-wave theory without anisotropy, and the stiffness D of ħω = Dq² is 887 meV Å², the geometric mean of three principal values that run from 700 to 1400. That is an exchange stiffness A of 3.7 pJ/m. But the long waves depend too much on distant couplings for that to be given as a value. The higher magnons would be broadened by the electrons' spin flips. The model holds these small moments at a fixed size, so its magnons may be far off.", "The response is on a k-mesh of 1,029 points, with a smearing of 0.1 eV.", "A metal's distant couplings converge slowly. In our test on 142 metals of up to 16 atoms, by the force theorem, a k-mesh 1.5 times as fine, with the couplings faded out by 36 Å, changed the mean-field temperature by a median 1%. It changed those stiffnesses and magnon speeds that we would give as values by a median 3%, and one in ten by over 14%, and it reversed the order's stability against small turns in 9 of the metals.", "The remaining notes are on the crystal's structure and ground state.", "The magnetic order is undecided, since the lowest states are too close to rank with confidence."]}, "run_times": {"this_property": ["r²SCAN single point (9 atoms, 160 k-points, spin-polarised, light settings): 19 s on 4 vCPUs (Intel Xeon).", "r²SCAN single point with exchange couplings (9 atoms, 1,029 k-points, spin-polarised): 17 min on 16 vCPUs (Intel Xeon).", "UppASD, classical Heisenberg Monte Carlo temperature scan with the model's ground state and spin waves (5 spins and 6,014 couplings per cell, supercells of some thousands of spins): 15 min on 4 vCPUs (AMD EPYC).", "Together these used 5.5 vCPU-hours."]}}